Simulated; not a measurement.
{"formula": "CrSn3(PO4)6", "space_group": "R3", "property": "Bader charges", "method": {"name": "r²SCAN, with Bader's analysis of the density", "program": "our DFT code", "known_error": "In our tests on over 100 crystals, our DFT code's and VASP's mean charges of an element differed by 0.01 e in the median, and by about 0.3 e at most, in perchlorates, where our DFT code's match a calculation with all the electrons."}, "notes": ["Sites are numbered by element in the order of the structure's list, and are given only where an element's atoms differ by 0.05 e or more.", "A Bader charge is not an oxidation state: in a salt it's usually smaller, and in an alloy it also counts how the atoms share the space.", "Our own script averages the atoms' charges, and gives any maximum of the density on a bond between two like atoms of a non-metal or metalloid to those atoms.", "The values leave out spin–orbit coupling."], "structure": {"cell": {"a": 8.418, "c": 22.153}, "sites": [["Cr", "3a", 0, 0, -0.0013], ["Sn", "3a", 0, 0, 0.211], ["Sn", "3a", 0, 0, 0.5], ["Sn", "3a", 0, 0, 0.7169], ["P", "9b", 0.0029, 0.2835, 0.106], ["P", "9b", 0.0131, 0.7214, 0.6067], ["O", "9b", 0.0098, 0.8088, 0.6657], ["O", "9b", 0.0003, 0.179, 0.047], ["O", "9b", 0.0088, 0.8326, 0.9506], ["O", "9b", 0.0602, 0.84, 0.2629], ["O", "9b", 0.0841, 0.8565, 0.5542], ["O", "9b", 0.1526, 0.453, 0.4323], ["O", "9b", 0.1865, 0.446, 0.8244], ["O", "9b", 0.2012, 0.4357, 0.1155]], "relaxed_in": "r²SCAN", "starting_structure": "a calculated one from the Alexandria database"}, "values": {"mean_charges_e": {"Cr": 2.35, "Sn": 2.8, "P": 3.91, "O": -1.43}, "charges_of_unlike_sites_e": {"Sn1": 2.8, "Sn2": 2.77, "Sn3": 2.83, "O1": -1.49, "O2": -1.28, "O3": -1.22, "O4": -1.49, "O5": -1.49, "O6": -1.48, "O7": -1.49, "O8": -1.47}, "mean_basin_volumes_Å3": {"Cr": 6.0, "Sn": 9.3, "P": 2.7, "O": 15.9}}, "ground_state": {"method": "r²SCAN", "program": "our DFT code", "energy_above_hull_meV_per_atom": 68, "magnetic_order": "none"}, "notes_on_the_results": {"notes": ["The basins leave out 5% of the cell, where the density is under 0.001 electrons per bohr³.", "The remaining notes are on the crystal's structure and ground state.", "At its size, the gap in r²SCAN is typically 20 to 40% too narrow, by our tests, and can be under half the real one."]}, "run_times": {"this_property": ["Our DFT code, r²SCAN single point with Bader charges (34 atoms, 98 k-points): 34 s on 16 vCPUs (AMD EPYC)."]}}